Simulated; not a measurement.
{"series": "Core levels of the products of the adsorption of the compounds MF4 on Si(100)-(2×1), with one Cl on each dimer atom", "what_changes": "the central atom M", "about": "These values are gathered from the members' own records, and the series may have further members that aren't given here. A pair of members is compared in the methods that have both. The methods disagree on it if two put it in opposite orders, each by more than any stated margin, and it's otherwise too close to tell if one is within that margin. Signs are counted likewise. A percentage is null where the mean size is within the margin. Agreement between methods doesn't show that they're right.", "quantities": [{"quantity": "F 1s binding energy from the clean face's vacuum level, in eV", "methods_and_checks": ["Plane-wave PAW DFT in VASP 6.6.1, as the difference of total energies with and without a core hole, corrected on a surface for the hole's periodic images. Each functional takes the same structure, which r²SCAN+rVV10 in our DFT code relaxed, mostly from a learned potential's proposal. Each element's binding energies are tied to one measured line, so the functionals' agreement on their size shows little, and it's their changes between members that test them. The runs have a frozen core, and on our test molecules r²SCAN's 2p shifts of Al, Si, P and S were on average 6 to 7% larger than all-electron PySCF's, by up to 0.6 eV, and some metals' were off by as large a share or more. A small shift whose initial- and final-state parts nearly cancel can be off by a larger one. A member with unlike atoms of an element gives the sort that its note names. Unless the quantity names an element, that atom can be of another element from one member to the next, as the one that binds comes first. Outside metals each face has its own zero, its vacuum level, so a change of binding energy between faces includes that of their potentials, and spectra wouldn't show it as it stands. Members can differ in their site and coverage, and their own records have the known errors."], "members": [{"member": "SF4", "note": "1s of F, bonded to Si of the surface; the mean of 1 at 691.11 and 1 at 691.57 in r²SCAN; its sort is unchecked against measurements", "r²SCAN": 691.34, "HSE06": 691.29, "PBEsol": 691.21}, {"member": "HfF4", "note": "1s of F in F4Hf, bonded to Hf, and to Si of the surface; its sort is unchecked against measurements", "r²SCAN": 691.97, "HSE06": 691.92, "PBEsol": 691.8}], "agreement": {"margin": 0.1, "all methods": {"on_each_member's_sign": {"agree": 2, "disagree": 0}, "on_each_pair's_order": {"agree": 1, "disagree": 0}}, "HSE06 against r²SCAN": {"on_each_member's_sign": {"agree": 2, "disagree": 0}, "on_each_pair's_order": {"agree": 1, "disagree": 0}, "mean_difference": -0.05, "mean_absolute_difference_as_percent_of_the_mean_size": 0.0, "mean_absolute_difference_in_changes_between_members_as_percent_of_their_mean_size": 0.0}, "PBEsol against r²SCAN": {"on_each_member's_sign": {"agree": 2, "disagree": 0}, "on_each_pair's_order": {"agree": 1, "disagree": 0}, "mean_difference": -0.15, "mean_absolute_difference_as_percent_of_the_mean_size": 0.0, "mean_absolute_difference_in_changes_between_members_as_percent_of_their_mean_size": 6.3}}}, {"quantity": "shift of the named atom's line from the free molecule's, in eV", "methods_and_checks": ["Plane-wave PAW DFT in VASP 6.6.1, as the difference of total energies with and without a core hole, corrected on a surface for the hole's periodic images. Each functional takes the same structure, which r²SCAN+rVV10 in our DFT code relaxed, mostly from a learned potential's proposal. Each element's binding energies are tied to one measured line, so the functionals' agreement on their size shows little, and it's their changes between members that test them. The runs have a frozen core, and on our test molecules r²SCAN's 2p shifts of Al, Si, P and S were on average 6 to 7% larger than all-electron PySCF's, by up to 0.6 eV, and some metals' were off by as large a share or more. A small shift whose initial- and final-state parts nearly cancel can be off by a larger one. A member with unlike atoms of an element gives the sort that its note names. Unless the quantity names an element, that atom can be of another element from one member to the next, as the one that binds comes first. Outside metals each face has its own zero, its vacuum level, so a change of binding energy between faces includes that of their potentials, and spectra wouldn't show it as it stands. Members can differ in their site and coverage, and their own records have the known errors."], "members": [{"member": "SF4", "note": "1s of F, bonded to Si of the surface; the mean of 1 at -2.83 and 1 at -2.37 in r²SCAN; counted from free SF4's F bonded to S (the mean of 4 such atoms, at 693.94 eV in r²SCAN, which lie from 692.80 to 695.08); its sort is unchecked against measurements", "r²SCAN": -2.6, "HSE06": -2.63, "PBEsol": -2.68}, {"member": "HfF4", "note": "4f7/2 of Hf in F4Hf, bonded to 4 F, and to Cl of the surface; counted from free HfF4's Hf bonded to 4 F; its own record has a doubt; its sort is unchecked against measurements. Its energy was slow to settle, probably as electrons drifted into a level that the hole pulls down, so every functional's value may include some or all of that transfer.", "r²SCAN": -2.26, "HSE06": -2.28, "PBEsol": -2.35}], "agreement": {"margin": 0.1, "all methods": {"on_each_member's_sign": {"agree": 2, "disagree": 0}, "on_each_pair's_order": {"agree": 1, "disagree": 0}}, "HSE06 against r²SCAN": {"on_each_member's_sign": {"agree": 2, "disagree": 0}, "on_each_pair's_order": {"agree": 1, "disagree": 0}, "mean_difference": -0.025, "mean_absolute_difference_as_percent_of_the_mean_size": 1.0, "mean_absolute_difference_in_changes_between_members_as_percent_of_their_mean_size": 2.9}, "PBEsol against r²SCAN": {"on_each_member's_sign": {"agree": 2, "disagree": 0}, "on_each_pair's_order": {"agree": 1, "disagree": 0}, "mean_difference": -0.085, "mean_absolute_difference_as_percent_of_the_mean_size": 3.5, "mean_absolute_difference_in_changes_between_members_as_percent_of_their_mean_size": 2.9}}}, {"quantity": "shift from the substrate's own line, of a surface atom that the species has changed, in eV", "methods_and_checks": ["Plane-wave PAW DFT in VASP 6.6.1, as the difference of total energies with and without a core hole, corrected on a surface for the hole's periodic images. Each functional takes the same structure, which r²SCAN+rVV10 in our DFT code relaxed, mostly from a learned potential's proposal. Each element's binding energies are tied to one measured line, so the functionals' agreement on their size shows little, and it's their changes between members that test them. The runs have a frozen core, and on our test molecules r²SCAN's 2p shifts of Al, Si, P and S were on average 6 to 7% larger than all-electron PySCF's, by up to 0.6 eV, and some metals' were off by as large a share or more. A small shift whose initial- and final-state parts nearly cancel can be off by a larger one. A member with unlike atoms of an element gives the sort that its note names. Unless the quantity names an element, that atom can be of another element from one member to the next, as the one that binds comes first. Outside metals each face has its own zero, its vacuum level, so a change of binding energy between faces includes that of their potentials, and spectra wouldn't show it as it stands. Members can differ in their site and coverage, and their own records have the known errors."], "members": [{"member": "SF4", "note": "2p3/2 of surface Si bonded to Cl and 2 Si, and to F of the species; its sort is unchecked against measurements", "r²SCAN": 2.02, "HSE06": 2.02, "PBEsol": 1.79}, {"member": "HfF4", "note": "2p3/2 of surface Si bonded to 3 Si, and to F of the species; its sort is unchecked against measurements", "r²SCAN": 1.29, "HSE06": 1.3, "PBEsol": 1.16}], "agreement": {"margin": 0.1, "all methods": {"on_each_member's_sign": {"agree": 2, "disagree": 0}, "on_each_pair's_order": {"agree": 1, "disagree": 0}}, "HSE06 against r²SCAN": {"on_each_member's_sign": {"agree": 2, "disagree": 0}, "on_each_pair's_order": {"agree": 1, "disagree": 0}, "mean_difference": 0.005, "mean_absolute_difference_as_percent_of_the_mean_size": 0.3, "mean_absolute_difference_in_changes_between_members_as_percent_of_their_mean_size": 1.4}, "PBEsol against r²SCAN": {"on_each_member's_sign": {"agree": 2, "disagree": 0}, "on_each_pair's_order": {"agree": 1, "disagree": 0}, "mean_difference": -0.18, "mean_absolute_difference_as_percent_of_the_mean_size": 10.9, "mean_absolute_difference_in_changes_between_members_as_percent_of_their_mean_size": 13.7}}}]}